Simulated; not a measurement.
{"formula": "C15H15Br2Cu2N3O3", "space_group": "P-1", "property": "spin–orbit splittings at the band edges", "method": {"name": "r²SCAN with spin–orbit coupling", "program": "dft", "known_error": "In our tests on 11 semiconductors with no atom heavier than tellurium, r²SCAN's split-off energies were typically 5% under the measured ones (in Carrier and Wei, arXiv:cond-mat/0403409), while its gaps are usually too narrow, and its spin splittings have had only one test against measurement (Sakano et al., arXiv:1205.3005)."}, "notes": ["The bands, and so the gap, were made self-consistent with spin–orbit coupling, with no atom moved.", "The crystal has an inversion, which with time reversal keeps every level twofold, so no band's spins are split.", "Coordinates of k are in the reciprocal axes of the conventional cell.", "The remaining notes are on the crystal's structure and ground state.", "r²SCAN binds monovalent Cu in halides too weakly against divalent Cu and the metal, by 0.3 to 0.5 eV for each Cu atom in our tests against measurement. So it makes the real CuCl, CuBr and CuI unstable, and halides with less Cu too stable.", "r²SCAN+rVV10 puts Cu's and Ag's filled d levels too high, so such a compound's gap is typically 0.6 to 1.1 eV too narrow, and can close."], "values": {"r²SCAN_gap_without_the_coupling_eV": 1.2, "r²SCAN_gap_with_the_coupling_eV": 1.19, "valence_top_at": "near k = (0.5, 0, 0.42)", "conduction_bottom_at": "near k = (0.25, 0, −0.38)", "valence_spin_splitting_meV": 0, "valence_spin_splitting_coefficient_α_eV_Å": 0, "conduction_spin_splitting_meV": 0, "conduction_spin_splitting_coefficient_α_eV_Å": 0}, "structure": {"cell": {"a": 6.852, "b": 11.087, "c": 11.177, "alpha": 86.79, "beta": 78.51, "gamma": 78.49}, "sites": [["N", "2i", 0.1152, 0.4148, 0.234], ["N", "2i", 0.306, 0.8633, 0.863], ["N", "2i", 0.3907, 0.7865, 0.1754], ["H", "2i", 0.0182, 0.3443, 0.6007], ["H", "2i", 0.1328, 0.4388, 0.415], ["H", "2i", 0.0767, 0.9551, 0.6506], ["H", "2i", 0.0976, 0.8512, 0.2736], ["H", "2i", 0.115, 0.7158, 0.0282], ["H", "2i", 0.1011, 0.5937, 0.6036], ["H", "2i", 0.1435, 0.0392, 0.8307], ["H", "2i", 0.1938, 0.7745, 0.4652], ["H", "2i", 0.2272, 0.3816, 0.6517], ["H", "2i", 0.269, 0.9508, 0.2774], ["H", "2i", 0.3331, 0.3246, 0.015], ["H", "2i", 0.3422, 0.9335, 0.5872], ["H", "2i", 0.4062, 0.0141, 0.765], ["H", "2i", 0.4364, 0.8186, 0.4225], ["H", "2i", 0.47, 0.553, 0.6969], ["Cu", "2i", 0.2026, 0.2389, 0.225], ["Cu", "2i", 0.3954, 0.8577, 0.0158], ["C", "2i", -0.0175, 0.5419, 0.642], ["C", "2i", 0.0629, 0.4045, 0.6595], ["C", "2i", 0.1182, 0.5112, 0.164], ["C", "2i", 0.2008, 0.6347, 0.9794], ["C", "2i", 0.2136, 0.5187, 0.0359], ["C", "2i", 0.2292, 0.9221, 0.668], ["C", "2i", 0.2538, 0.8548, 0.2798], ["C", "2i", 0.2712, 0.9726, 0.7833], ["C", "2i", 0.2847, 0.7707, 0.8059], ["C", "2i", 0.295, 0.6462, 0.8582], ["C", "2i", 0.3181, 0.7838, 0.3899], ["C", "2i", 0.3219, 0.4148, 0.9709], ["C", "2i", 0.3972, 0.5429, 0.7913], ["C", "2i", 0.4139, 0.4266, 0.8489], ["C", "2i", 0.4626, 0.6798, 0.2184], ["O", "2i", 0.0294, 0.6205, 0.2154], ["O", "2i", 0.246, 0.7894, 0.6937], ["O", "2i", 0.41, 0.6619, 0.3402], ["Br", "2i", 0.242, 0.1551, 0.4233], ["Br", "2i", 0.2311, 0.101, 0.0662]], "relaxed_in": "r²SCAN+rVV10", "starting_structure": "a measured one from the Crystallography Open Database"}, "ground_state": {"method": "r²SCAN+rVV10", "program": "dft", "energy_above_hull_meV_per_atom": 257, "magnetic_order": "none"}, "notes_on_the_results": {"notes": ["Without the coupling, neither edge is a threefold level that lies clear of the other bands, so no split-off energy is given.", "The remaining notes are on the crystal's structure and ground state.", "Its volume ends 6% smaller than in the measured structure from which it began. The calculation leaves out thermal and zero-point expansion."]}, "run_times": {"this_property": ["r²SCAN single point, 2 runs (80 atoms): 10 s (12 k-points) and 28 s (60 k-points) on 16 vCPUs (AMD EPYC).", "r²SCAN single point with band energies, 2 runs (80 atoms, 12 k-points): 19 s (bands at 23 k-points) and 39 s (bands at 64 k-points) on 16 vCPUs (AMD EPYC).", "r²SCAN+SOC single point with band energies (80 atoms, 12 k-points, with a search for the band edges over many further k-points): 45 s on 16 vCPUs (AMD EPYC).", "Together these used 38 vCPU-minutes."]}}